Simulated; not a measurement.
{"formula": "Sn(IO3)4", "space_group": "P-1", "property": "point defect", "of": {"defect": "O vacancy", "site": ["O", "2i", 0.2672, 0.1377, 0.5533]}, "method": {"name": "HSE06 supercell at one k-point, with the atoms held where r²SCAN+rVV10 left them after a search in PBEsol, and corrected for its size", "program": "VASP 6.6.1, with our DFT code for the band gap and the permittivities, and pydefect 0.10.1 for the correction", "known_error": "Seven anion vacancies' levels were 0.5 eV from measured ones on average."}, "notes": ["The remaining notes are on the crystal's structure and ground state.", "The gap in r²SCAN+rVV10 is typically 20 to 30% too narrow, by our tests."], "caution": "Some of these results are doubtful; see the notes after them.", "values": {"host_band_gap_eV": 4.21, "stable_charges": [2, 0], "further_charges_may_be_stable": true, "transition_levels": [{"charges": "+2/0", "above_valence_band_eV": 1.79, "below_conduction_band_eV": 2.42}]}, "structure": {"cell": {"a": 5.054, "b": 6.196, "c": 8.338, "alpha": 88.43, "beta": 88.81, "gamma": 89.26}, "sites": [["Sn", "1a", 0, 0, 0], ["I", "2i", 0.0142, 0.2946, 0.6544], ["I", "2i", 0.4969, 0.2293, 0.2598], ["O", "2i", 0.1435, 0.2515, 0.8605], ["O", "2i", 0.1585, 0.563, 0.6209], ["O", "2i", 0.2143, 0.0563, 0.2], ["O", "2i", 0.2672, 0.1377, 0.5533], ["O", "2i", 0.3057, 0.7996, 0.9261], ["O", "2i", 0.3479, 0.4818, 0.2094]], "relaxed_in": "r²SCAN+rVV10", "starting_structure": "a measured one from the Crystallography Open Database"}, "ground_state": {"method": "r²SCAN+rVV10", "program": "our DFT code", "energy_above_hull_meV_per_atom": 4, "magnetic_order": "none"}, "notes_on_the_results": {"notes": ["Charges from +2 to 0 were calculated, in a supercell of 68 atoms whose images lie 10.3 Å apart. There, at one mean-value k-point, away from Γ, VASP relaxed seven defect structures with PBEsol, and then, with r²SCAN+rVV10, the best at each charge that the defect held. A relaxation stops, often at its first step in the second functional, once it is predicted to gain under 4 meV more in the first or 8 meV in the second, and that gain is counted. One that runs out of steps may have up to 50 meV left. The size correction (after Kumagai and Oba) uses a static permittivity of 8.3 to 13.5 by axis. Of three sites it is on the one that is lowest at a charge of +2, by 1.00 and 1.06 eV in PBEsol. Its other charges were started only there, and on another site its levels may differ. Of the six sites that O has, only three were calculated.", "VASP then ran HSE06 on three of the defect's structures and on the perfect cell, with the atoms held. Those are the states that were stable in r²SCAN or might become so, and the hybrid hasn't tested any other charge. The valence-band top is the perfect cell's highest level, moved by r²SCAN's step from its k-point to the true top, and the gap of 4.2 eV is HSE06's by our DFT code. These values leave out spin–orbit coupling, which narrows the ground state's gap by 0.04 eV.", "As the Fermi level rises through the gap, the defect's charge goes from +2 to 0. (+2/0) lies 1.79 eV above the valence-band top and 2.42 eV below the conduction-band bottom. It takes more than one electron at once (negative U), and there the charge +1 lies 0.23 eV higher. No negative state was found to be stable in the gap.", "Counting from the valence-band top, the study from r²SCAN+rVV10's energies, in the same gap, has (+2/0) at 1.76 eV.", "At a charge of +2, its nearest I (at first 1.81 Å away) moves about 0.6 Å outwards. At a charge of 0, its nearest I (at first 1.81 Å away) moves about 0.25 Å inwards.", "At a charge of +2, HSE06 leaves a force of 0.9 eV/Å, net of any in the perfect cell, on an atom, so that state might gain up to some tenths of an eV by relaxing.", "No run was made at a negative charge, since the search stops where PBEsol shows no level of the defect's own for more electrons, so such a state isn't ruled out.", "HSE06 often makes so wide a gap too narrow, by a few tenths of an eV or, in the widest, by over 2 eV, so levels may lie further from one edge or both than is given, and one just inside the true gap may be missed."]}, "run_times": {"this_property": ["Our DFT code, r²SCAN single point (17 atoms, 36 k-points): 15 s on 4 vCPUs (AMD EPYC).", "Our DFT code, r²SCAN single point (17 atoms, 144 k-points): 12 s on 16 vCPUs (AMD EPYC).", "Our DFT code, r²SCAN single point with band energies, 3 runs (17 atoms, 36 k-points): from 8 s (bands at 30 k-points) to 17 s (bands at 131 k-points) on 16 vCPUs (AMD EPYC), summing to 35 s.", "Our DFT code, HSE06 single point with band energies (17 atoms, 24 k-points, bands at 5 k-points): 77 s on 16 vCPUs (AMD EPYC).", "Our DFT code, r²SCAN single point with band energies (17 atoms, 72 k-points, bands at 4 k-points): 8 s on 16 vCPUs (AMD EPYC).", "Our DFT code, r²SCAN DFPT Γ-point phonons, permittivity and Born charges with their ground state (17 atoms, 36 k-points, further k-points of its own for the field's response): 36 s on 16 vCPUs (AMD EPYC).", "pydefect, finite-size charge corrections, 10 runs: 2 to 3 s each on 4 vCPUs, summing to 21 s.", "Its runs, timed or not, include those on the perfect crystal, and the semilocal search for the defect's structures."]}}